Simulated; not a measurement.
{"material": "amorphous La₀.₆B₀.₄O₁.₅ on monolayer WS₂", "family": "amorphous insulators on monolayer channels", "design": {"channel": "WS2", "host": "La", "guest": "B", "share": 0.4, "nitrogen": 0}, "what": "one periodic stack of amorphous La₀.₆B₀.₄O₁.₅ and monolayer WS₂, with two interfaces", "formula": "La28W12B18H8O73S24", "method": "A stack is periodic, with one perfect trigonal prismatic sheet of 12 formula units between the two faces of a film of the insulator. The film was melted and quenched alone by the learned potential PET-MAD, with every mass set to 25 u, and four hydrogens on each face, which extra anions balance (two H₂O in an oxide). Restraints kept it within 21 Å, the anions apart, and each hydrogen on an anion near its face. That potential, with D3's dispersion, laid the sheet on the film and set the stack's height. Then r²SCAN+rVV10 relaxed its atoms for up to about eight steps at Γ, and r²SCAN at one other k-point lined up the sheet and the film's middle by the potentials at their atoms. The insulator's edges are medians over 6 cells of the glass alone, which PET-MAD quenched and r²SCAN relaxed. They are from PBE0 with 1/ε∞ of exact exchange, in one snapshot of PET-MAD's zero-point and 300 K vibrations. The sheet is cut from the 2H crystal, as r²SCAN+rVV10 relaxes that. Its edges are the free sheet's in HSE06, each moved as spin–orbit coupling moves r²SCAN's. The code is our DFT code, but for the crystal, the spin–orbit shifts and the glass's ε∞, which are VASP's.", "check_against_measurements": {"summary": "This method failed its check, against 20 barriers for holes by photoemission on MoS₂ and WS₂ of one or more layers. A change of insulator was 1.31 eV off (root mean square), where 0.5 was allowed and predicting no change gives 1.28. The values were 1.0 eV off, and the worst, one each of TiO₂ and ZnO, 2.5 eV. Three changes of channel on silica were 0.95 eV off, against 0.57. Six conduction edges by internal photoemission were from 0.4 eV too low to 1.4 eV too high. These figures are from before hydrogen was tethered to the anions in the melt. The channel's gap, which the barrier for electrons subtracts, is unchecked, as are the density, the permittivity and the bonds.", "properties": {}}, "caveats": ["The barriers rest on the dipoles of the film's faces, which the potential and the assumed amount of hydrogen set, and the standard errors leave that out. The potential feels no long-range field, and nothing keeps a film unpolarised. So a stack's barriers are for the film's middle, between faces whose own can differ by 2 eV. An insulator that is grown on a sheet may meet it quite differently, and its screening of the sheet's gap isn't included.", "A stack has a gap if r²SCAN gives it over 0.3 eV at its one k-point. The others are averaged in, and the mean is unsound if they are the majority.", "By our own rule, a cell is partly crystallised if its cations' strongest Bragg peak is over half a perfect crystal's. Glassy ones have 0.15 to 0.4 of it, and some lie between.", "The hybrid's gaps of these glasses can miss those of real films by about 2 eV either way. Silica's is 9.9 eV against a measured 8.9 (Afanas'ev and Stesmans, 2000).", "The quick quench leaves defects in some films, such as molecules of water, or silicon with under four anions."], "this_stack": {"electron_barrier_ev": 3.783, "hole_barrier_ev": 0.534, "r2scan_gap_at_one_k_point_ev": 1.613}, "mean_of_all_stacks": {"electron_barrier_ev": 3.421, "hole_barrier_ev": 0.895, "percent_with_a_gap": 100.0}, "partly_crystallised": false, "strongest_bragg_peak_of_the_cations": 0.214, "closest_pair_across_without_hydrogen": {"atoms": "S–O", "angstrom": 2.9}, "hydrogens_on_no_anion": 0, "oxygens_with_two_or_more_hydrogens": 0, "quench_ps": 14.4, "structure_from_learned_potential": {"lattice_angstrom": [[10.97, 0.0, 0.0], [-5.485, 9.5, 0.0], [0.0, 0.0, 24.873]], "sites_fractional": [["W", 0.1508, 0.6479, 0.0682], ["S", 0.8187, 0.3156, 0.0034], ["S", 0.8187, 0.3165, 0.1298], ["W", 0.32, 0.9834, 0.0674], ["S", 0.9866, 0.6499, 0.0045], ["S", 0.9835, 0.6486, 0.1303], ["W", 0.1517, 0.1511, 0.0671], ["S", 0.8186, 0.8162, 0.0043], ["S", 0.8191, 0.8166, 0.1301], ["W", 0.3181, 0.4823, 0.0681], ["S", 0.9851, 0.1493, 0.0036], ["S", 0.985, 0.1501, 0.13], ["W", 0.4858, 0.8161, 0.068], ["S", 0.1532, 0.4838, 0.0047], ["S", 0.1511, 0.4818, 0.1309], ["W", 0.4855, 0.316, 0.0669], ["S", 0.1527, 0.9828, 0.0053], ["S", 0.1519, 0.9842, 0.1288], ["W", 0.6528, 0.65, 0.0672], ["S", 0.3192, 0.3174, 0.005], ["S", 0.3196, 0.3155, 0.1306], ["W", 0.8187, 0.9831, 0.0673], ["S", 0.4855, 0.6488, 0.0056], ["S", 0.4859, 0.6491, 0.1302], ["W", 0.6525, 0.15, 0.0668], ["S", 0.3177, 0.8136, 0.0062], ["S", 0.3182, 0.8166, 0.1296], ["W", 0.8191, 0.482, 0.0666], ["S", 0.4843, 0.1483, 0.0041], ["S", 0.4865, 0.1516, 0.1296], ["W", 0.9841, 0.815, 0.0672], ["S", 0.6521, 0.4831, 0.0039], ["S", 0.6531, 0.4832, 0.129], ["W", 0.9852, 0.3161, 0.0669], ["S", 0.6506, 0.9812, 0.0045], ["S", 0.652, 0.9841, 0.1306], ["O", 0.9838, 0.5359, 0.3634], ["O", 0.8813, 0.0498, 0.5486], ["O", 0.6886, 0.3266, 0.6158], ["B", 0.7584, 0.2567, 0.5985], ["La", 0.1891, 0.6733, 0.4138], ["B", 0.2465, 0.3681, 0.7238], ["La", 0.4531, 0.3957, 0.635], ["O", 0.6071, 0.838, 0.3524], ["La", 0.1445, 0.0221, 0.4387], ["B", 0.6509, 0.589, 0.7776], ["O", 0.636, 0.7873, 0.6483], ["O", 0.0905, 0.5679, 0.2545], ["La", 0.1745, 0.0542, 0.7045], ["La", 0.9468, 0.6603, 0.2957], ["O", 0.2801, 0.9081, 0.4584], ["La", 0.0131, 0.2243, 0.6133], ["O", 0.1838, 0.3168, 0.772], ["O", 0.5072, 0.0261, 0.7947], ["O", 0.6298, 0.6945, 0.7919], ["O", 0.4658, 0.3765, 0.3552], ["B", 0.4135, 0.3179, 0.4045], ["O", 0.1598, 0.2324, 0.2803], ["La", 0.3827, 0.7148, 0.6736], ["La", 0.3074, 0.9649, 0.5601], ["O", 0.5415, 0.4495, 0.7904], ["O", 0.2863, 0.3088, 0.4216], ["O", 0.6172, 0.7812, 0.2458], ["B", 0.4172, 0.8089, 0.8934], ["O", 0.0851, 0.9608, 0.8787], ["O", 0.9833, 0.9882, 0.6508], ["La", 0.6368, 0.9462, 0.5615], ["O", 0.3588, 0.1335, 0.6374], ["O", 0.7063, 0.6142, 0.6305], ["B", 0.2648, 0.9282, 0.3526], ["O", 0.2069, 0.6513, 0.5144], ["O", 0.7913, 0.1784, 0.2804], ["La", 0.6382, 0.3438, 0.5178], ["O", 0.1995, 0.8768, 0.7912], ["O", 0.8347, 0.2955, 0.5524], ["La", 0.3791, 0.5452, 0.8197], ["B", 0.0217, 0.4769, 0.8493], ["La", 0.7883, 0.9309, 0.7296], ["O", 0.3915, 0.7652, 0.7829], ["O", 0.3522, 0.5525, 0.415], ["B", 0.5027, 0.3344, 0.7559], ["La", 0.9228, 0.2144, 0.4729], ["La", 0.3799, 0.213, 0.2767], ["O", 0.0737, 0.732, 0.5677], ["O", 0.051, 0.6925, 0.7337], ["O", 0.7741, 0.6108, 0.7565], ["O", 0.7359, 0.139, 0.6265], ["O", 0.3641, 0.8858, 0.353], ["B", 0.2853, 0.8769, 0.2381], ["O", 0.2728, 0.8791, 0.7009], ["La", 0.5335, 0.1092, 0.6827], ["La", 0.3493, 0.0751, 0.8499], ["O", 0.7554, 0.5544, 0.4599], ["B", 0.1811, 0.8103, 0.7415], ["O", 0.4797, 0.2668, 0.4348], ["O", 0.1678, 0.5744, 0.8436], ["O", 0.8058, 0.402, 0.285], ["O", 0.1135, 0.3758, 0.4], ["O", 0.4648, 0.3904, 0.5455], ["La", 0.7148, 0.4141, 0.3788], ["La", 0.3383, 0.5083, 0.5224], ["O", 0.7554, 0.645, 0.3446], ["O", 0.7893, 0.2992, 0.7317], ["La", 0.5201, 0.0412, 0.4299], ["O", 0.379, 0.8998, 0.895], ["La", 0.963, 0.7504, 0.8162], ["O", 0.9889, 0.3412, 0.8582], ["O", 0.2914, 0.302, 0.872], ["O", 0.4462, 0.905, 0.6162], ["B", 0.89, 0.654, 0.4708], ["La", 0.7494, 0.2266, 0.8238], ["O", 0.3001, 0.0672, 0.3534], ["La", 0.8386, 0.5181, 0.6823], ["B", 0.4853, 0.902, 0.7712], ["O", 0.3587, 0.5039, 0.7218], ["O", 0.578, 0.3563, 0.7101], ["O", 0.2833, 0.5675, 0.2958], ["B", 0.0924, 0.6641, 0.5258], ["B", 0.8951, 0.2886, 0.7042], ["O", 0.3873, 0.0103, 0.2387], ["O", 0.9405, 0.0384, 0.4215], ["O", 0.5265, 0.4467, 0.2488], ["O", 0.5961, 0.1973, 0.3125], ["O", 0.7411, 0.2608, 0.4355], ["O", 0.5652, 0.9239, 0.7241], ["O", 0.5283, 0.0967, 0.522], ["La", 0.7449, 0.8301, 0.4223], ["B", 0.729, 0.2592, 0.2892], ["La", 0.5688, 0.9523, 0.2852], ["La", 0.0312, 0.3665, 0.3078], ["O", 0.1421, 0.8389, 0.233], ["B", 0.2504, 0.4153, 0.4093], ["B", 0.2297, 0.6323, 0.2657], ["O", 0.5792, 0.24, 0.8794], ["O", 0.9934, 0.9607, 0.7732], ["O", 0.6453, 0.9423, 0.4667], ["La", 0.5262, 0.6094, 0.3159], ["O", 0.9744, 0.3955, 0.6682], ["O", 0.124, 0.8272, 0.3573], ["O", 0.9141, 0.1763, 0.7094], ["O", 0.9876, 0.6092, 0.4836], ["O", 0.1192, 0.3299, 0.5296], ["O", 0.1472, 0.0306, 0.5295], ["O", 0.4527, 0.7163, 0.8934], ["O", 0.9247, 0.5164, 0.8425], ["O", 0.9327, 0.7935, 0.4691], ["La", 0.9403, 0.8723, 0.568], ["O", 0.3188, 0.7731, 0.2496], ["O", 0.8088, 0.0595, 0.8155], ["La", 0.0387, 0.1516, 0.8371], ["O", 0.2157, 0.284, 0.6783], ["O", 0.6756, 0.7415, 0.5584], ["B", 0.6657, 0.7084, 0.6129], ["O", 0.3685, 0.5534, 0.6095], ["O", 0.39, 0.2059, 0.7666], ["H", 0.5675, 0.4713, 0.2132], ["H", 0.082, 0.1415, 0.2704], ["H", 0.1334, 0.9007, 0.2069], ["H", 0.602, 0.7525, 0.2087], ["H", 0.0828, 0.9532, 0.9175], ["H", 0.6005, 0.3145, 0.9047], ["H", 0.303, 0.3148, 0.9105], ["H", 0.1958, 0.6661, 0.8284]]}, "structure_after_r2scan": {"lattice_angstrom": [[10.97, 0.0, 0.0], [-5.485, 9.5, 0.0], [0.0, 0.0, 24.873]], "sites_fractional": [["W", 0.0943, 0.6226, 0.0647], ["S", 0.7636, 0.2905, 0.0], ["S", 0.7607, 0.2896, 0.1267], ["W", 0.263, 0.9571, 0.0638], ["S", 0.9296, 0.6242, 0.0007], ["S", 0.927, 0.6216, 0.1277], ["W", 0.0944, 0.1247, 0.0646], ["S", 0.7618, 0.7898, 0.0009], ["S", 0.7614, 0.7896, 0.1276], ["W", 0.2611, 0.4566, 0.0651], ["S", 0.9284, 0.1233, 0.0009], ["S", 0.9277, 0.1236, 0.1278], ["W", 0.4283, 0.7897, 0.0638], ["S", 0.0954, 0.4569, 0.0013], ["S", 0.0939, 0.4558, 0.128], ["W", 0.4284, 0.2901, 0.063], ["S", 0.0939, 0.9566, 0.0029], ["S", 0.0954, 0.9582, 0.1266], ["W", 0.5951, 0.6236, 0.064], ["S", 0.2599, 0.2907, 0.0016], ["S", 0.263, 0.2898, 0.1277], ["W", 0.7621, 0.9566, 0.0643], ["S", 0.4266, 0.6211, 0.0018], ["S", 0.4284, 0.6237, 0.1274], ["W", 0.5955, 0.124, 0.0627], ["S", 0.2598, 0.7879, 0.0013], ["S", 0.2622, 0.7902, 0.1265], ["W", 0.7626, 0.4566, 0.0632], ["S", 0.4273, 0.1229, 0.9996], ["S", 0.4305, 0.1257, 0.1257], ["W", 0.9269, 0.7883, 0.0646], ["S", 0.5956, 0.4576, 0.0001], ["S", 0.596, 0.4559, 0.1258], ["W", 0.9283, 0.2898, 0.0642], ["S", 0.5961, 0.9559, 0.0008], ["S", 0.5948, 0.9582, 0.1268], ["O", 0.9904, 0.5412, 0.3635], ["O", 0.9029, 0.0531, 0.5495], ["O", 0.7105, 0.3336, 0.6158], ["B", 0.7781, 0.2611, 0.5994], ["La", 0.2031, 0.6796, 0.4128], ["B", 0.2693, 0.3711, 0.7241], ["La", 0.4731, 0.4008, 0.6346], ["O", 0.6207, 0.8551, 0.3532], ["La", 0.1679, 0.037, 0.4446], ["B", 0.6774, 0.6008, 0.7765], ["O", 0.6535, 0.7876, 0.6484], ["O", 0.0945, 0.5755, 0.2524], ["La", 0.1975, 0.0615, 0.7056], ["La", 0.9523, 0.6696, 0.2985], ["O", 0.295, 0.9135, 0.4588], ["La", 0.0333, 0.2294, 0.6141], ["O", 0.2136, 0.3137, 0.7727], ["O", 0.5322, 0.0294, 0.7957], ["O", 0.6472, 0.7012, 0.7895], ["O", 0.4796, 0.3903, 0.3588], ["B", 0.4245, 0.3269, 0.4074], ["O", 0.1695, 0.244, 0.2931], ["La", 0.4043, 0.7198, 0.6736], ["La", 0.3259, 0.9669, 0.5633], ["O", 0.5744, 0.4593, 0.7912], ["O", 0.2983, 0.3203, 0.4245], ["O", 0.5871, 0.7775, 0.2436], ["B", 0.4479, 0.8184, 0.8921], ["O", 0.1147, 0.9665, 0.8781], ["O", 0.0021, 0.9896, 0.6531], ["La", 0.6594, 0.9562, 0.5619], ["O", 0.3833, 0.1421, 0.6388], ["O", 0.7355, 0.626, 0.6266], ["B", 0.2732, 0.9373, 0.3532], ["O", 0.2221, 0.6539, 0.5129], ["O", 0.7946, 0.1901, 0.2805], ["La", 0.6556, 0.3484, 0.5189], ["O", 0.2252, 0.8922, 0.7879], ["O", 0.8513, 0.2951, 0.5525], ["La", 0.4031, 0.5474, 0.8191], ["B", 0.0456, 0.479, 0.8501], ["La", 0.8092, 0.9306, 0.7288], ["O", 0.4103, 0.7692, 0.7851], ["O", 0.3693, 0.5635, 0.413], ["B", 0.5367, 0.3472, 0.755], ["La", 0.938, 0.22, 0.4735], ["La", 0.3867, 0.2266, 0.2822], ["O", 0.0896, 0.7323, 0.5685], ["O", 0.0782, 0.6955, 0.7346], ["O", 0.8031, 0.6303, 0.755], ["O", 0.7578, 0.1457, 0.6287], ["O", 0.378, 0.9023, 0.3528], ["B", 0.2826, 0.8891, 0.2383], ["O", 0.2951, 0.8844, 0.6984], ["La", 0.5554, 0.1161, 0.685], ["La", 0.3761, 0.0823, 0.8481], ["O", 0.7717, 0.5654, 0.4611], ["B", 0.2055, 0.8176, 0.7398], ["O", 0.4869, 0.2693, 0.4365], ["O", 0.1925, 0.5753, 0.844], ["O", 0.8059, 0.4131, 0.285], ["O", 0.1274, 0.3904, 0.4017], ["O", 0.4837, 0.3979, 0.5453], ["La", 0.7235, 0.4229, 0.3813], ["La", 0.353, 0.5119, 0.5227], ["O", 0.7617, 0.6597, 0.3449], ["O", 0.807, 0.305, 0.7329], ["La", 0.5374, 0.0469, 0.4313], ["O", 0.408, 0.9077, 0.8982], ["La", 0.9919, 0.7548, 0.8161], ["O", 0.0124, 0.343, 0.8596], ["O", 0.3256, 0.2999, 0.8706], ["O", 0.4692, 0.9112, 0.6171], ["B", 0.9079, 0.6636, 0.4713], ["La", 0.7726, 0.2257, 0.8238], ["O", 0.3003, 0.0736, 0.3546], ["La", 0.8618, 0.5252, 0.6814], ["B", 0.5076, 0.9042, 0.7724], ["O", 0.3773, 0.5091, 0.7228], ["O", 0.6083, 0.3755, 0.708], ["O", 0.2839, 0.5926, 0.3033], ["B", 0.1084, 0.6677, 0.5254], ["B", 0.9136, 0.2925, 0.7064], ["O", 0.3815, 0.0237, 0.2373], ["O", 0.9652, 0.05, 0.4199], ["O", 0.5015, 0.4579, 0.2483], ["O", 0.5985, 0.2069, 0.3128], ["O", 0.7536, 0.2703, 0.4352], ["O", 0.5865, 0.925, 0.7254], ["O", 0.5453, 0.1008, 0.523], ["La", 0.7699, 0.844, 0.4219], ["B", 0.7317, 0.2701, 0.2895], ["La", 0.5703, 0.9628, 0.2873], ["La", 0.0345, 0.3783, 0.3104], ["O", 0.1383, 0.8472, 0.2325], ["B", 0.2639, 0.4263, 0.41], ["B", 0.2313, 0.6477, 0.2676], ["O", 0.6046, 0.2477, 0.8813], ["O", 0.0143, 0.965, 0.7737], ["O", 0.6776, 0.9632, 0.4665], ["La", 0.5269, 0.6218, 0.3211], ["O", 0.9919, 0.3973, 0.6694], ["O", 0.1351, 0.8305, 0.3562], ["O", 0.9341, 0.1818, 0.7145], ["O", 0.0031, 0.6159, 0.4833], ["O", 0.1351, 0.3326, 0.5304], ["O", 0.1676, 0.0359, 0.5352], ["O", 0.4855, 0.727, 0.8927], ["O", 0.9496, 0.5207, 0.8444], ["O", 0.9533, 0.804, 0.47], ["La", 0.9552, 0.8736, 0.5697], ["O", 0.3184, 0.7873, 0.2486], ["O", 0.8288, 0.058, 0.8203], ["La", 0.059, 0.1511, 0.836], ["O", 0.2367, 0.2902, 0.6778], ["O", 0.6871, 0.747, 0.5569], ["B", 0.684, 0.7132, 0.611], ["O", 0.3828, 0.5549, 0.6095], ["O", 0.429, 0.2147, 0.765], ["H", 0.5519, 0.4962, 0.2152], ["H", 0.1096, 0.1609, 0.3148], ["H", 0.13, 0.9223, 0.2158], ["H", 0.5338, 0.7312, 0.2118], ["H", 0.1083, 0.9571, 0.9168], ["H", 0.6236, 0.3425, 0.8871], ["H", 0.3369, 0.3114, 0.909], ["H", 0.2233, 0.6654, 0.8265]]}, "definitions": "The barrier for holes is the channel's valence edge less the insulator's, and that for electrons is the insulator's conduction edge less the channel's. By our own rule, the glass's valence edge passes over one filled level for every 20 anions, which in oxides usually puts it 0.2 to 0.7 eV under the highest, and with nitrogen can put it further. Its conduction edge passes over up to as many empty levels that are spread over fewer than ten atoms.", "run_times": ["r²SCAN and HSE06 on the channel in our DFT code, 2 runs (3 to 12 atoms): 22 to 28 s each on 16 vCPUs (AMD EPYC, Intel Xeon).", "melt, quench and vibrations of the glass with PET-MAD, 6 runs (100 atoms): 2,052 to 2,520 s each on 4 vCPUs (AMD EPYC).", "r²SCAN relaxation of the glass in our DFT code, 6 runs (100 atoms): 241 to 827 s each on 16 vCPUs (AMD EPYC).", "levels of the glass in our DFT code, once with HSE06 and twice with dielectric-dependent PBE0, 6 runs (100 atoms): 228 to 467 s each on 16 vCPUs (AMD EPYC).", "melt and quench of the film with PET-MAD, 16 runs (127 atoms): 1,413 to 3,578 s each on 4 vCPUs (AMD EPYC).", "relaxation of the sheet on the film with PET-MAD and D3, 16 runs (163 atoms): 256 to 746 s each on 4 vCPUs (AMD EPYC, Intel Xeon).", "r²SCAN+rVV10 relaxation of the stack in our DFT code, 16 runs (163 atoms): 65 to 200 s each on 16 vCPUs (AMD EPYC)."]}